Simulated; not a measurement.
{"formula": "MgAu2F8", "space_group": "P2_1/c", "property": "lattice thermal conductivity", "of": {"temperature_K": 600}, "method": {"name": "the phonons' Boltzmann equation with three-phonon, four-phonon and isotope scattering, and wave-like tunnelling between branches, on forces from r²SCAN", "program": "The DFT code, phono3py 4.13 and FourPhonon 1.3, with our own scripts for the force constants", "known_error": "In our tests near 300 K, some in PBEsol, crystals that were too anharmonic for this method or had imaginary modes came out at 0.3 to 4 times the measured value."}, "notes": ["An element's sites are numbered in the order in which the structure lists them.", "Wavevectors q are in the reciprocal axes of the conventional cell.", "The values leave out spin–orbit coupling.", "The remaining notes are on the crystal's structure and ground state.", "In our tests on compounds of Rh, Ir, Pd, Pt or Au with oxygen or a halogen, the gap in r²SCAN was typically 30 to 50% narrower than HSE06's, which may itself be too wide.", "With spin–orbit coupling a gap in r²SCAN is usually too narrow, so it needn't be nearer the real one than the gap without."], "caution": "Some of these results are doubtful; see the notes after them.", "values": {"conductivity_W_per_m_K": null}, "structure": {"cell": {"a": 5.494, "b": 5.543, "c": 10.694, "beta": 109.55}, "sites": [["Mg", "2a", 0, 0, 0], ["Au", "4e", 0.3715, 0.206, 0.3363], ["F", "4e", 0.0739, 0.0986, 0.19], ["F", "4e", 0.1671, 0.2109, 0.4553], ["F", "4e", 0.3251, 0.6866, 0.521], ["F", "4e", 0.4287, 0.6974, 0.2788]], "relaxed_in": "r²SCAN", "starting_structure": "a measured one from the Crystallography Open Database"}, "ground_state": {"method": "r²SCAN", "program": "dft", "energy_above_hull_meV_per_atom": 0, "magnetic_order": "none"}, "notes_on_the_results": {"notes": ["The conductivity isn't settled, since at 600 K the calculated widths of its phonons are on average 8.4% of their frequencies, and we trust this perturbation theory only up to 8%. Without four-phonon scattering, whose calculated rates are unsure once they are so high, the mean width would be 5.3%. The fitted force constants give no imaginary phonon.", "The solution itself came to 1.04 W/(m K), as a mean over directions. That and the figures below may be far off, and count as no values. In our tests, crystals that were too anharmonic mostly came out at 0.4 to 0.9 times their measured conductivities, but CuI at 4 times. The force constants were fitted to the forces in 70 randomly displaced supercells, with Born charges found by perturbation theory with r²SCAN.", "By direction, the solution came to 1.39 W/(m K) along a, 0.53 along b and 1.11 along c, and its principal values are 0.53, 1.10 and 1.48. The lowest lies along b.", "The heat capacity is 2.81 MJ/(m³ K). In displacements as large as classical thermal motion's, the cubic forces are 25% of the harmonic ones. The strongest bonds set that figure, which says little of a loosely held atom. Over all the modes, most of which carry little heat, the phonons' widths are on average 8.4% of their frequencies, and would be 5.3% without four-phonon scattering. Four-phonon collisions make 27% of the scattering of those that carry the heat.", "Half of the heat is carried by phonons below 33 cm⁻¹, and nine tenths below 161, in a spectrum that reaches 654 and whose widest gap runs from 427 to 541. Half is carried by free paths of over 6.0 nm, in modes that hold 0.92% of the heat capacity. Half is carried by phonons that are faster than 1.5 km/s, and half by those that live longer than 3.7 ps. These medians follow whichever modes still carry the heat, so more scattering can raise them. Those figures are of the mean over directions. In the worst one, half of the heat is carried by modes that hold 0.44% of the heat capacity, and the carriers' velocities have a median component that way of 0.91 km/s, and their lifetimes a median of 4.4 ps. In the best, those are 0.75%, 1.2 km/s and 3.0 ps.", "By frequency, in steps of 50 cm⁻¹ from zero, the shares of the heat are 70, 16, 4, 2, 4 and 2%, with 3% above 300. By branch, counted from the lowest at each wavevector, the first 6 carry 22, 26, 17, 7, 4 and 2%, and the other 60 together 21%.", "These are the 8 modes with the largest shares of the heat on this mesh of 315 wavevectors, each with its number of equivalent wavevectors, its frequency, speed and lifetime, and their joint share: branch 2 at q = (1/9, 0, 0), ×2, 16 cm⁻¹, 2.5 km/s, 21 ps, 2.9%; branch 2 at q = (1/9, 0, −1/5), ×2, 13 cm⁻¹, 1.8 km/s, 35 ps, 2.7%; branch 2 at q = (0, 0, 1/5), ×2, 14 cm⁻¹, 2.6 km/s, 17 ps, 2.5%; branch 1 at q = (0, 0, 1/5), ×2, 12 cm⁻¹, 1.7 km/s, 35 ps, 2.2%; branch 3 at q = (1/9, 0, 0), ×2, 23 cm⁻¹, 2.7 km/s, 13 ps, 2.2%; branch 2 at q = (1/9, 1/7, 0), ×4, 21 cm⁻¹, 2.1 km/s, 9.9 ps, 2.0%; branch 2 at q = (0, 1/7, 0), ×2, 15 cm⁻¹, 1.7 km/s, 21 ps, 1.8%; branch 3 at q = (0, 0, 1/5), ×2, 18 cm⁻¹, 2.8 km/s, 10 ps, 1.7%. The modes nearest Γ also stand for the longer waves that the mesh misses, so their shares, and those of the lowest frequencies, depend on the mesh. The four-phonon rates are sampled at random, so the lifetime and share of a mode that is scattered mostly that way can be far off.", "It would be 25% higher without four-phonon scattering, the same with one isotope of each element, and the same by relaxation times, which treat every collision as resisting the flow. Tunnelling between modes gives 41% of it, or 0.42 W/(m K), which is left out of the shares of the heat above. Our own correction for the longest sound waves, which phono3py's mesh samples poorly, gives 8% of the conductivity. In grains of 100 nm, whose walls scatter every phonon, it is 0.96 W/(m K), or 92% as much. That includes 0.42 W/(m K) of tunnelling, which was calculated again with the walls' scattering added to the modes' widths. Of the heat in those grains, tunnelling aside, half is carried below 37 cm⁻¹ and nine tenths below 203, and the lowest three branches carry 61%. With tunnelling, the conductivity within such a grain is 1.27 W/(m K) along a, 0.50 along b and 1.03 along c. Tunnelling isn't calculated again for the mean values without four-phonon scattering and with one isotope of each element, but is held at 0.42 W/(m K).", "By the fitted force constants, the lowest optical mode at Γ is 33 cm⁻¹, with 70% of its kinetic energy on Au and 30% on F (17% on F4); and the lowest mode of the waves that double the cell, at q = (0, 0, 1/2), is 26 cm⁻¹, moving the atoms mostly along b, with 70% of its kinetic energy on Au and 28% on F. Under 40 cm⁻¹ the fit can be off by tens of cm⁻¹, and can hide a weak instability. A mode can be low because its atoms are heavy, so these shares needn't show which atom is held most loosely.", "At 600 K its phonons are strongly damped. Heat then also shifts their frequencies, which is left out, and can change the value by a third or more.", "A separate calculation of its harmonic spectrum, by frozen waves, found no imaginary mode at its own wavevectors.", "The remaining notes are on the crystal's structure and ground state.", "Learned potentials relaxed some other structures of this formula and put them higher, and DFT didn't calculate them, so one may still be lower."]}, "run_times": {"this_property": ["Drawing of randomly displaced supercells: 2 s on 4 vCPUs (Intel Xeon).", "r²SCAN single point, 28 runs: from 17 s (66 atoms, 2 k-points) to 30 s (88 atoms, 2 k-points) on 4 vCPUs (AMD EPYC), summing to 11 min.", "r²SCAN single point, 46 runs: from 13 s (110 atoms, 2 k-points) to 45 s (110 atoms, 6 k-points) on 16 vCPUs (AMD EPYC), summing to 15 min.", "r²SCAN DFPT permittivity and Born charges with their ground state (22 atoms, 48 k-points, further k-points of its own for the field's response): 30 s on 16 vCPUs (AMD EPYC).", "phono3py and FourPhonon, phonon Boltzmann transport with three-phonon scattering and randomly sampled four-phonon processes, after a fit of force constants to given forces (22 atoms, 315 three-phonon q-points): 8.1 min on 16 vCPUs (Intel Xeon).", "Together these used 7.1 vCPU-hours."]}}